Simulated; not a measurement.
{"property": "binding of a point defect to a dislocation", "host": "AlSb", "host_structure": "zinc-blende", "dislocation": "90° Shockley partial", "burgers_vector": "1/6⟨112⟩, 2.52 Å long", "line": "⟨110⟩", "glide_plane": "{111}", "core": "Sb core", "form": "glide set, with the double-period reconstruction", "defect": "Al vacancy", "series": ["Substitutes for Al, and its vacancy, at the 90° Shockley partial (Sb core; double period) in AlSb, by defect", "Al vacancy at the dislocations of AlSb, by dislocation"], "definition": "The defect's energy in the perfect crystal less that at its best place found at the core, each over the same cell without it, so that a positive value means attraction. The defect is defined by the atoms added and removed, and may take any shape. The main value has the Fermi level 40% of the way up each method's own gap, which is about as near to the middle as the clean cores stay neutral in both r²SCAN and HSE06, and on each side the charge that HSE06 makes stable there, among those found. The cores' own bands keep their filling.", "cell": "A periodic cell of 576 atoms, 17.5 Å long along the line, has two straight dislocations of opposite sign, joined by a ribbon of intrinsic stacking fault. Each lies 21 Å from the nearest other, and the cell was strained to cancel its mean stress, except along the line. The two cores are chemically unlike, and can carry opposite charges, which shifts each one's electrostatic potential. One dislocation takes the defect.", "method": "Plane-wave PAW DFT in our DFT code, at 0 K, with no vibrations or spin–orbit coupling. Every run has a cutoff of 330 eV (the middle of its fade, and below the program's default for many elements), with our DFT code's larger frozen core for Sb, and Gaussian smearing of 0.01 eV. r²SCAN relaxed the structures, at its own lattice. The values in HSE06 and a dielectric-dependent r²SCAN hybrid (9.7% exact exchange, which is 1/ε∞ in r²SCAN) are single points on those. Each supercell's energy follows our DFT code's search for lower electronic states, magnetic ones included. The reference is a perfect supercell of 576 atoms with the same length along the line. Forces are under 0.02 eV/Å, at the k-point (¼, ¼, ¼). Charged cells have Kumagai and Oba's correction, with r²SCAN's static permittivity (a mean of 11.6), and the two cells are aligned by the potential at the atoms farthest from the cores. A charge counts only where our own test finds its carriers bound to the defect, and not spread through the cell or along a core. A carrier that only a hybrid's own relaxation would trap is missed.", "search": "At the core the learned potential PET-MAD made 65 relaxations, from unlike sites and from random leaps. At each charge of the main search another learned potential relaxed 45 starts. In 60 more in all, a neighbour had filled the vacancy. DFT relaxed 12 structures: the lowest of those and some sites picked for their strain or bonding, and at other charges its own lowest and some with a bond opened. The perfect crystal was searched likewise, with 7 in DFT.", "known_errors": "This kind of calculation missed its small check against measurements. In Si, r²SCAN binds neutral O 44% and neutral B 90% more strongly than measured, and neutral Au 53% more weakly, though measurements average over sites. A weaker check of sites, mostly against images of nitride alloys, passed with 9 of 10: in eight cases in GaN, AlN and diamond (four from one experiment) r²SCAN puts the solute on the observed side of the core, as its size alone would, and in GaN it picks the dislocation that gathers more Al, but not the one that gathers more Mg. Binding energies in other hosts, and the charge levels, are unchecked. In 15 repeats, a cell with 1.8 times the atoms changed r²SCAN's binding by 0.025 eV (3%) on average, and by up to 0.08 eV (20%) for a charged dopant in GaAs. In 5, a longer line changed it by 0.016 eV (1%) on average. In 29 random cases, two searches from different seeds, one twice as wide and neither with exchanges of atoms, gave main values within 0.05 eV in 25. For a vacancy and an interstitial in SiC they differed by 0.6 and 0.7 eV (19 and 66%). In 6 cases the energy at some charge differed by over 0.1 eV, so the other charges and the levels are less sure. On 67 bindings in 14 semiconductors, r²SCAN in VASP differed by 0.024 eV (2%) on average, and at most by 0.18 eV (43%), for Cu in InP. That leaves out five in which VASP ended in another spin state, and those in which it gave no value. In 58 tests of r²SCAN, PBEsol and RPBE on small cells, these settings gave forces within 0.5% of those at 600 eV with the default cores.", "doubts": ["A charged defect's binding here includes the electrostatic potential of a charged line, which depends on the distance to the other core, and in a real crystal on its screening."], "charge": {"at_the_core": -2, "in_the_perfect_crystal": -2}, "binding_energy_eV": {"r²SCAN": 1.73, "HSE06": 1.76, "dielectric-dependent r²SCAN hybrid": 1.77}, "agreement": "All find attraction. They span 0.04 eV, or 2% of their mean size.", "by_charge": {"+1": {"r²SCAN at the core": "not calculated", "r²SCAN in the perfect crystal": "2 Al + 1 Sb at 2.14–2.39 Å from the defect's middle, 0.0 μB, and metastable, as freeing carriers to a band gains 0.21 eV"}, "0": {"r²SCAN at the core": "leaves holes in a band", "r²SCAN in the perfect crystal": "4 Sb at 2.51–2.53 Å from the defect's middle, 3.0 μB"}, "−1": {"r²SCAN at the core": "leaves holes in a band", "r²SCAN in the perfect crystal": "4 Sb at 2.42–2.47 Å from the defect's middle, 0.0 μB"}, "−2": {"r²SCAN at the core": "4 Sb at 2.19–2.61 Å from the defect's middle, 1.0 μB", "r²SCAN in the perfect crystal": "4 Sb at 2.38–2.56 Å from the defect's middle, 1.0 μB", "binding_eV": {"r²SCAN": 1.73, "HSE06": 1.76}}, "−3": {"r²SCAN at the core": "4 Sb at 2.20–2.59 Å from the defect's middle, 0.0 μB", "r²SCAN in the perfect crystal": "4 Sb at 2.38 Å from the defect's middle, 0.0 μB", "binding_eV": {"r²SCAN": 1.9, "HSE06": 1.94}}}, "charge_levels": {"about": "Transitions between the charges that count, in eV above the perfect crystal's valence edge, so with no shallow, hydrogen-like ones. HSE06 has only the charges that r²SCAN makes stable, or nearly so, in or near its gap, at the core or in the crystal. The core's are given only within the window in which the clean core stays neutral, as judged by the clean array's bands and by opening a bond to trap two carriers. Here it's narrowed by a deeper trap, which separate runs found by relaxing a guest's charged form without the guest.", "r²SCAN": {"crystal's_gap": 1.52, "in_the_perfect_crystal": {"0/−1": 0.31, "−1/−2": 0.53, "−2/−3": 0.8}, "window": [0.31, 0.63], "at_the_core": "none found", "binding_eV_with_the_Fermi_level_at_the_window's_ends": [1.5, 1.73]}, "HSE06": {"crystal's_gap": 1.79, "in_the_perfect_crystal": {"+1/0": 0.23, "0/−1": 0.48, "−1/−2": 0.64, "−2/−3": 0.94}, "window": [0.31, 0.85], "at_the_core": {"−2/−3": 0.76}, "binding_eV_with_the_Fermi_level_at_the_window's_ends": [1.26, 1.85]}}, "by_place": {"about": "r²SCAN's binding at each unlike place that it relaxed, with the charge −3 there and in the perfect crystal.", "columns": ["x from the core's middle (Å)", "y", "the clean site's volume (% over the crystal's)", "nearest atoms", "binding (eV)"], "rows": [[-0.6, 0.4, 1.9, "4 Sb at 2.20–2.59 Å from the defect's middle", 1.9], [1.1, 0.5, 2.0, "4 Sb at 2.17–2.57 Å from the defect's middle", 1.89], [-12.3, -10.3, 0.0, "4 Sb at 2.36–2.39 Å from the defect's middle", 0.02, "between the dislocations"]]}, "structures_in_r²SCAN": {"about": "Of the main states. Atoms are given in Å from the middle of the defect, with z along the line, and at the core y normal to {111}. The crystal's nearest neighbours are 2.68 Å apart.", "clean_core": {"period_ang": 8.74, "in_8.74_ang_of_line": {"rings_of_3_4_5_or_7_atoms": {"5": 4, "7": 8}, "atoms_without_their_four_usual_neighbours": {"Sb bonded to 3 Al and 1 Sb": 4}}, "shortest_and_longest_bonds_ang": {"Al–Sb": [2.61, 2.79], "Sb–Sb": [2.9, 2.9]}, "least_and_greatest_bond_angle_deg": [95, 133]}, "at_the_core": {"ang_from_the_core's_middle": 0.7, "side": "level with its middle", "clean_site's_Voronoi_volume_percent_over_the_crystal's": 1.9, "clean_site's_neighbours": {"Sb": 4}, "electron's_potential_energy_at_the_clean_site_over_the_far_atoms'_eV": -0.53, "nearest_atoms": "4 Sb at 2.19–2.61 Å from the defect's middle", "ang_off_its_site": 0.0, "host_atoms_that_moved_over_0.3_bonds": 0, "moment_added_to_the_cell_muB": 1.0, "charge_correction_eV": 0.23, "atoms": ["Sb 1.14 -0.83 -1.68", "Sb -2.15 -1.03 -0.55", "Sb 0.11 -0.98 2.38", "Sb 0.89 2.41 -0.45", "Al -0.40 3.30 1.75", "Al -3.55 -0.10 1.51", "Sb 3.96 -1.04 -0.69", "Al 0.66 -3.61 1.99", "Al -3.37 -0.09 -2.68", "Al -0.41 3.45 -2.56", "Al 0.85 -3.52 -2.39", "Sb -3.06 2.56 1.70", "Al 1.60 0.00 -4.25", "Sb -2.43 -1.15 3.69", "Al -2.83 -3.59 -0.47", "Al 1.59 -0.06 4.34"]}, "in_the_perfect_crystal": {"nearest_atoms": "4 Sb at 2.38–2.56 Å from the defect's middle", "ang_off_its_site": 0.0, "host_atoms_that_moved_over_0.3_bonds": 0, "moment_added_to_the_cell_muB": 1.0, "charge_correction_eV": 0.24, "atoms": ["Sb -2.23 -0.82 -0.05", "Sb 0.03 2.38 -0.06", "Sb 1.15 -0.82 1.93", "Sb 1.20 -0.85 -2.10", "Al -1.18 3.49 2.04", "Al -3.69 -0.06 2.04", "Al 0.08 -0.06 4.24", "Al -3.74 -0.05 -2.08", "Al -2.55 -3.44 0.01", "Al 2.40 3.55 0.01", "Al 3.66 -0.05 2.22", "Al -1.20 3.55 -2.08", "Al 1.27 -3.44 2.22", "Al 1.23 -3.52 -2.13", "Al 3.73 0.02 -2.13", "Al -0.02 0.01 -4.32"]}}, "run_times": ["r²SCAN relaxation of the host alone in the dipole's cell, with a search for lower electronic states, in our DFT code (576 atoms): 659 s on 32 vCPUs (AMD EPYC).", "a search of a defect's sites and shapes, with the learned potential PET-MAD, 2 runs (576 atoms): 131 to 304 s each on 16 vCPUs (AMD EPYC, Intel Xeon).", "r²SCAN relaxation of the defect in the dipole's cell, with a search for lower electronic states, in our DFT code, 12 runs (575 atoms): 36 to 173 s each on one H100.", "relaxations with a learned potential, and not DFT, 17 runs (575 atoms): 2 to 13 s each on one shared H100.", "HSE06 single point of the defect in the dipole's cell, with a search for lower electronic states, in our DFT code, 2 runs (575 atoms): 66 to 71 s each on one H100.", "HSE06 single point of the host alone in the dipole's cell, with a search for lower electronic states, in our DFT code (576 atoms): 63 s on one H100.", "r²SCAN relaxation of carriers that the clean core traps, in the dipole's cell, with a search for lower electronic states, in our DFT code, 2 runs (576 atoms): 58 to 95 s each on one H100.", "HSE06 single point of carriers that the clean core traps, in the dipole's cell, with a search for lower electronic states, in our DFT code (576 atoms): 68 s on one H100.", "dielectric-dependent r²SCAN hybrid single point of the defect in the dipole's cell, with a search for lower electronic states, in our DFT code (575 atoms): 106 s on one H100.", "dielectric-dependent r²SCAN hybrid single point of the host alone in the dipole's cell, with a search for lower electronic states, in our DFT code (576 atoms): 90 s on one H100.", "r²SCAN relaxation of the host alone in the perfect supercell, with a search for lower electronic states, in our DFT code (576 atoms): 31 s on one H100.", "r²SCAN relaxation of the defect in the perfect supercell, with a search for lower electronic states, in our DFT code, 7 runs (575 atoms): 35 to 540 s each on one H100.", "HSE06 single point of the defect in the perfect supercell, with a search for lower electronic states, in our DFT code, 5 runs (575 atoms): 61 to 90 s each on one H100.", "HSE06 single point of the host alone in the perfect supercell, with a search for lower electronic states, in our DFT code (576 atoms): 67 s on one H100.", "dielectric-dependent r²SCAN hybrid single point of the defect in the perfect supercell, with a search for lower electronic states, in our DFT code (575 atoms): 98 s on one H100.", "dielectric-dependent r²SCAN hybrid single point of the host alone in the perfect supercell, with a search for lower electronic states, in our DFT code (576 atoms): 93 s on one H100."]}